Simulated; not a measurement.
{"material": "amorphous Zr₆₂Cu₃₈", "family": "amorphous metals", "design": {"base": "Cu", "second": "Zr", "second_percent": 62, "third": null, "third_percent": 0, "fourth": null, "fourth_percent": 0}, "nominal_atomic_percent": {"Cu": 38.0, "Zr": 62.0}, "method": "One cell of this glass, which learned potentials quenched from the melt and DFT then relaxed. One cell's values scatter about the glass's. So fast a quench leaves more disorder than a real glass has, and the composition may really crystallise or unmix. VASP then calculated the cells in r²SCAN at one k-point, without spin. A cell counts as relaxed if no force is over 0.15 eV/Å. A learned potential proposes how the ions follow a strain, and directions in which it slides are pinned. That can leave one cell's modulus a fifth too high. The moduli are Voigt's averages, an upper bound. Neighbours are counted within the mean of their solid-angle shells, and their means are over the atoms. The mean bond length is over all those pairs. The check against measurements used each kind of bond's median instead, and not this mean. The formation energy is from the elements' crystals and molecules, whose runs had their own cutoff and k-meshes, with no correction.", "check_against_measurements": {"summary": "Against measurements on amorphous metals, this method's mean error, and its root-mean-square error in a change, were: density 3% high and 9% (31 cases); Young's modulus 9% low and 17% (58 cases, and 2 with no value). Over amorphous materials of all sorts, they were 1% high and 2% for 50 bond lengths, and 1% high and 13% for 53 coordination numbers. No formation energy or thermal conductivity was compared. Magnetisations were compared almost only for alloys rich in Fe, Co and Ni. The spins start parallel, so a dilute alloy can keep a moment here and really be no ferromagnet, as Co₄₅Y₅₅ did, with 0.12 T.", "properties": {"density": {"bar": "missed, with an error in a change of 9%, against a bar of 5.5% and 80% for predicting no change", "least_change_taken_as_resolved": "10%"}, "Young's modulus": {"bar": "missed, with an error in a change of 17% (20% among films), against a bar of 11% and 81% for predicting no change", "least_change_taken_as_resolved": "22%"}}}, "atoms_in_the_cell": {"Cu": 38, "Zr": 62}, "density_g_per_cm3": 7.117, "youngs_modulus_gpa": null, "mean_coordination": 12.12, "mean_bond_length_angstrom": 3.026, "formation_energy_ev_per_atom": -0.005, "bulk_modulus_gpa": null, "shear_modulus_gpa": null, "failures": [], "structure_from_the_learned_potential": {"cubic_cell_side_angstrom": 12.359, "positions_angstrom": {"Cu": [[2.398, 7.345, 11.565], [3.344, 9.95, 1.793], [3.04, 10.64, 5.687], [11.508, 0.249, 3.856], [11.818, 4.628, 4.73], [8.374, 4.962, 2.582], [5.686, 5.298, 7.559], [8.734, 3.168, 6.14], [5.08, 1.38, 1.725], [3.695, 5.058, 2.572], [1.778, 3.617, 5.255], [11.089, 1.05, 10.803], [2.111, 10.951, 7.791], [5.746, 11.37, 1.708], [10.804, 11.99, 6.688], [0.111, 3.703, 0.259], [2.722, 1.379, 2.201], [1.067, 2.05, 10.665], [0.681, 11.638, 5.771], [8.161, 5.661, 7.208], [1.726, 5.567, 1.068], [12.21, 6.238, 11.781], [7.182, 0.353, 8.773], [1.066, 1.366, 0.47], [8.948, 10.027, 6.707], [11.309, 7.89, 3.092], [3.381, 7.448, 1.85], [1.174, 5.666, 6.421], [6.963, 4.424, 11.454], [9.567, 11.557, 11.949], [8.093, 10.585, 1.438], [2.183, 11.821, 10.074], [2.437, 9.925, 11.92], [4.988, 4.334, 9.867], [1.604, 1.021, 4.285], [9.137, 12.265, 3.298], [3.744, 3.757, 6.939], [10.397, 7.651, 0.635]], "Zr": [[7.112, 10.499, 4.025], [11.46, 7.472, 5.732], [4.639, 8.591, 7.564], [8.553, 1.49, 10.743], [1.038, 9.451, 4.057], [1.9, 4.808, 10.767], [3.363, 2.103, 9.531], [5.762, 1.997, 11.188], [6.216, 3.717, 1.808], [8.409, 0.361, 6.166], [7.068, 7.761, 5.874], [5.79, 2.14, 7.306], [7.723, 0.938, 1.275], [5.555, 11.548, 6.254], [4.011, 6.009, 5.489], [4.361, 8.786, 4.138], [3.327, 6.155, 8.668], [5.881, 8.821, 1.134], [6.678, 11.382, 11.401], [0.121, 11.327, 11.628], [9.502, 7.855, 8.284], [8.615, 8.187, 2.883], [7.799, 6.45, 0.484], [1.221, 3.55, 7.968], [1.989, 8.241, 6.505], [9.371, 5.746, 4.691], [3.238, 3.182, 0.472], [6.003, 6.505, 3.065], [3.629, 12.256, 12.304], [2.017, 8.99, 9.535], [7.673, 3.859, 9.025], [7.039, 9.88, 8.625], [4.82, 8.956, 10.718], [10.738, 10.2, 1.587], [10.885, 1.063, 1.228], [9.279, 3.6, 0.395], [0.643, 3.046, 2.826], [6.712, 6.817, 9.583], [3.998, 2.875, 4.122], [10.374, 10.253, 4.615], [1.471, 6.291, 3.739], [6.572, 1.286, 4.187], [11.375, 8.739, 10.709], [9.558, 2.665, 3.586], [6.658, 4.344, 5.164], [0.893, 8.392, 1.146], [9.876, 1.919, 8.148], [0.104, 6.628, 8.863], [9.769, 11.233, 9.289], [1.068, 11.662, 2.148], [0.319, 0.524, 8.558], [10.695, 4.787, 7.361], [4.58, 11.672, 9.083], [8.396, 8.979, 11.326], [4.635, 5.858, 12.227], [2.862, 0.997, 6.608], [11.188, 5.522, 1.925], [3.998, 11.92, 3.592], [11.343, 3.634, 10.197], [11.901, 9.742, 7.68], [11.875, 2.015, 5.796], [9.699, 5.98, 10.559]]}}, "structure_relaxed_by_dft": {"cubic_cell_side_angstrom": 12.349, "positions_angstrom": {"Cu": [[3.084, 7.671, 12.085], [3.295, 9.783, 1.852], [2.839, 10.722, 5.448], [11.586, 0.221, 3.73], [11.776, 4.483, 4.78], [8.381, 5.11, 2.515], [5.64, 5.309, 7.395], [8.76, 3.112, 6.128], [5.12, 1.322, 1.677], [3.8, 4.923, 2.522], [1.665, 3.467, 5.345], [11.062, 1.092, 10.771], [2.406, 10.752, 7.779], [5.769, 11.233, 1.762], [10.75, 11.929, 6.844], [0.299, 3.758, 0.301], [2.745, 1.422, 2.214], [0.995, 2.169, 10.72], [0.569, 11.462, 5.781], [8.16, 5.598, 7.139], [1.802, 5.633, 1.074], [12.005, 6.202, 11.751], [7.185, 0.6, 8.788], [1.114, 1.288, 0.449], [9.014, 9.961, 6.661], [11.251, 7.867, 3.095], [3.335, 7.338, 2.251], [1.257, 5.61, 6.457], [7.061, 4.412, 11.372], [9.516, 11.569, 11.989], [8.053, 10.406, 1.401], [2.3, 11.565, 10.013], [2.509, 10.056, 11.977], [4.922, 4.383, 9.71], [1.632, 0.855, 4.298], [9.174, 12.326, 3.451], [3.558, 3.883, 6.9], [10.251, 7.568, 0.66]], "Zr": [[7.224, 10.564, 4.169], [11.438, 7.391, 5.782], [4.619, 8.655, 7.443], [8.528, 1.621, 10.8], [1.097, 9.186, 3.927], [1.939, 5.255, 10.742], [3.289, 2.192, 9.595], [5.741, 2.027, 11.217], [6.305, 3.619, 1.791], [8.316, 0.389, 6.328], [7.076, 7.692, 5.876], [5.617, 2.26, 7.192], [7.793, 0.799, 1.301], [5.398, 11.684, 6.177], [4.054, 6.196, 5.364], [4.556, 8.944, 4.15], [3.272, 6.23, 8.49], [5.738, 8.743, 1.016], [6.679, 11.37, 11.386], [0.077, 11.286, 11.552], [9.422, 7.82, 8.218], [8.558, 8.18, 2.96], [7.729, 6.557, 0.422], [1.099, 3.479, 8.09], [1.963, 8.304, 6.527], [9.452, 5.71, 4.63], [3.161, 3.177, 0.373], [6.007, 6.53, 3.033], [3.682, 0.02, 12.205], [1.863, 8.77, 9.751], [7.551, 3.822, 8.898], [6.993, 9.913, 8.451], [4.798, 9.094, 10.491], [10.734, 10.18, 1.573], [10.951, 1.103, 1.22], [9.365, 3.682, 0.459], [0.618, 2.923, 2.894], [6.576, 6.845, 9.423], [3.972, 2.856, 4.21], [10.479, 10.272, 4.62], [1.42, 6.005, 3.775], [6.59, 1.304, 4.161], [11.187, 8.734, 10.763], [9.491, 2.677, 3.534], [6.734, 4.29, 5.02], [0.834, 8.318, 0.957], [9.991, 2.04, 8.215], [12.301, 6.675, 8.791], [9.665, 11.296, 9.37], [1.156, 11.537, 2.113], [0.404, 0.451, 8.647], [10.686, 4.762, 7.364], [4.725, 11.903, 9.09], [8.193, 8.983, 11.194], [4.744, 5.662, 12.178], [2.739, 0.987, 6.698], [11.332, 5.511, 1.95], [4.044, 11.938, 3.512], [11.352, 3.778, 10.303], [11.942, 9.753, 7.797], [11.818, 1.829, 5.84], [9.497, 5.929, 10.49]]}}, "notes_on_the_results": {"why_null": "Values of youngs_modulus_gpa, bulk_modulus_gpa and shear_modulus_gpa that aren't known to be sound are left out."}, "run_times": ["melt and quench on the learned potential PET-MAD-S 1.6, 6 runs (100 atoms): 7,660 to 9,218 s each on 4 vCPUs (AMD EPYC).", "r²SCAN relaxation in VASP, 6 runs (100 atoms): 1,537 to 5,474 s each on 16 vCPUs (AMD EPYC, Intel Xeon).", "r²SCAN elastic constants in VASP, 6 runs (100 atoms): 2,176 to 4,411 s each on 16 vCPUs (AMD EPYC, Intel Xeon)."]}